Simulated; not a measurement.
{"formula": "ZnNi(CN)4", "space_group": "P4_2/mcm", "property": "surface energy and band edges", "of": {"face": "(1 1 1)", "terminations": ["ZnN (out of ZnCN), with 2 N at 0.30 Å, 2 C (out of C2N) at 0.52 Å, Ni at 0.87 Å, C at 1.05 Å, C2N at 1.20 Å, 2 N at 1.44 Å, ZnC (out of ZnCN) at 1.75 Å and Ni at 2.65 Å beneath it as cut", "N (out of ZnCN), with C at 1.03 Å, N (out of C2N) at 1.14 Å, C (out of ZnCN) at 1.73 Å and Ni at 2.63 Å beneath it as cut"]}, "method": {"name": "r²SCAN on a slab", "program": "dft"}, "notes": ["The cut isn't flat, but goes round some atoms.", "The cut breaks 4.0 Zn–N (1.95 Å) bonds per nm², for the two new faces together.", "The slab's two sides differ, so its energy and stress are their means, and any pair of numbers is in the order of the terminations.", "The slab is bare and stoichiometric. A learned potential (PET-OMat) chose its cut.", "The remaining notes are on the crystal's structure and ground state.", "The gap in r²SCAN is typically 20 to 30% too narrow, by our tests."], "caution": "Some of these results are doubtful; see the notes after them.", "values": {"mean_surface_energy_J_per_m2": null, "ionisation_energy_eV": null, "electron_affinity_eV": null}, "structure": {"cell": {"a": 5.231, "c": 12.982}, "sites": [["Zn", "2b", 0, 0, 0.25], ["Ni", "2c", 0.5, 0.5, 0], ["C", "8o", 0.3242, 0.3242, 0.0989], ["N", "8o", 0.2108, 0.2108, 0.1603]], "relaxed_in": "r²SCAN", "starting_structure": "a calculated one from the Open Quantum Materials Database", "slab": {"atoms": 100, "thickness_A": 17.8, "surface_cell": {"a": 7.4, "b": 14.0, "gamma": 74.7}}}, "ground_state": {"method": "r²SCAN", "program": "dft", "energy_above_hull_meV_per_atom": 239, "magnetic_order": "none"}, "notes_on_the_results": {"notes": ["As cut, the slab seems to have an electric field inside, from a polar cut or from charge that passes between its sides, and it wasn't relaxed. Another termination of this face needn't have one. Such a field tilts a slab's levels, and makes its energy depend on its thickness. So its figures are unreliable, and none is given as a value."], "on_the_method": {"known_error": "None applies, since it gives no value."}}, "run_times": {"this_property": ["The learned potential PET-OMat, first guess at the structure, which DFT may not use (20 atoms): 9 s on 4 vCPUs (Intel Xeon).", "The learned potential PET-OMat, screening and relaxations of candidate slabs, 5 runs: from 3.0 min (at most 128 atoms, 1 face) to 15 min (at most 128 atoms, 12 faces) on 16 vCPUs (Intel Xeon), summing to 42 min.", "r²SCAN relaxation in a fixed cell, 7 runs (cell with vacuum): from 25 s (60 atoms, 4 k-points, 5 steps) to 11 min (200 atoms, 9 k-points, 9 steps) on 16 vCPUs (Intel Xeon), summing to 25 min.", "r²SCAN single point, 20 runs: from 20 s (120 atoms, 4 k-points, cell with vacuum) to 8.8 min (100 atoms, 40 k-points, cell with vacuum) on 16 vCPUs, summing to 53 min.", "r²SCAN single point, 4 runs: from 13 s (20 atoms, 42 k-points) to 45 s (20 atoms, 48 k-points) on 4 vCPUs (Intel Xeon), summing to 1.9 min.", "r²SCAN single point with band energies, 3 runs (cell with vacuum): from 2.0 min (120 atoms, 4 k-points, bands at 10 k-points) to 20 min (200 atoms, 16 k-points, bands at 14 k-points) on 16 vCPUs (Intel Xeon), summing to 25 min.", "r²SCAN single point with band energies, 2 runs (20 atoms, bands at 1 k-point): 8 s (16 k-points) and 21 s (18 k-points) on 4 vCPUs (Intel Xeon).", "HSE06 single point with band energies (20 atoms, 16 k-points, bands at 2 k-points): 19 s on 16 vCPUs (Intel Xeon).", "HSE06 single point, 3 runs (cell with vacuum): from 2.0 min (60 atoms, 3 k-points) to 20 min (120 atoms, 4 k-points) on 16 vCPUs (Intel Xeon), summing to 25 min.", "Together these used 45 vCPU-hours.", "These runs were for 7 cuts of its faces together."]}}